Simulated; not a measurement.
{"formula": "KMnF3", "space_group": "Pm-3m", "property": "the elastic constants, and the bulk, shear and Young's moduli", "method": {"name": "small strains, starting from the crystal as relaxed in rev-vdW-DF2", "program": "VASP 6.6.1", "run_in": "rev-vdW-DF2", "as_run": ["VASP strained the relaxed crystal, in rev-vdW-DF2."], "in_general": "The cell is strained slightly along each independent direction, its atoms are relaxed, and the elastic constants are read from the stresses, in the ground state's own method and magnetic order. The moduli are Hill's means for a dense polycrystal at 0 K. They say how a perfect crystal gives at first, and nothing of when it yields or breaks. Our DFT code, VASP or ABINIT gives the forces and stresses, and our own scripts fit the constants to them. Outside our DFT code they also relax the atoms, and they correct VASP's stress for its cutoff."}, "notes": ["VASP strained the relaxed crystal, in rev-vdW-DF2."], "structure": {"cell": {"a": 4.193}, "sites": [["K", "1a", 0, 0, 0], ["Mn", "1b", 0.5, 0.5, 0.5], ["F", "3c", 0, 0.5, 0.5]], "relaxed_in": "rev-vdW-DF2", "starting_structure": "a measured one from the Crystallography Open Database"}, "values": {"bulk_modulus_in_GPa": 67, "shear_modulus_in_GPa": 29, "Young's_modulus_in_GPa": 76}, "notes_on_the_results": {"notes": ["Elastic constants in GPa (atoms relaxed under strains of about 1%): C₁₁ = 117, C₁₂ = 41.7, C₄₄ = 24.4.", "A polycrystal, by Hill's mean: bulk modulus 66.8 GPa, shear modulus 29.0 GPa, Young's modulus 76.0 GPa, Poisson's ratio 0.31."]}, "run_times": {"this_calculation": ["The learned potential PET-OMat, finite-difference Hessian to precondition DFT's relaxation, 3 runs (10 atoms): 1 s each on 4 vCPUs (AMD EPYC), summing to 3 s.", "VASP, rev-vdW-DF2 relaxation in a fixed cell for the elastic constants, 3 runs (10 atoms, 5×5×5 k-mesh, spin-polarised, 1 step): 66 s to 2.4 min each on 16 vCPUs, summing to 5.6 min.", "Together these used 90 vCPU-minutes."]}}